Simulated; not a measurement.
{"formula": "Ca4AsNSe", "space_group": "I4mm", "property": "surface energy and band edges", "of": {"face": "(1 0 0)", "termination": "Ca4AsNSe, with Ca4AsNSe at 2.32 Å beneath it as cut"}, "method": {"name": "r²SCAN on a slab, with HSE06 for the band edges that are marked so", "program": "dft", "known_error": "In our tests on ten faces, ionisation energies were on average 0.4 eV off in HSE06 and 0.8 in r²SCAN, and up to 1.1 and 1.7 too low (MgO), and seven faces' affinities 0.3 and 0.4 eV off on average, and up to 0.9 and 1.2; the surface energy is untested."}, "notes": ["The band edges are the crystal's own, and leave out the face's states in the gap.", "The cut breaks 8.6 Ca–As (3.10 to 3.30 Å), 8.6 Ca–Se (3.19 to 3.30 Å) and 2.9 Ca–N (2.33 Å) bonds per nm², for the two new faces together.", "The slab is bare and stoichiometric. A learned potential (PET-OMat) chose its cut and starting positions, from which r²SCAN relaxed it, with its middle held. A reconstruction may have been missed.", "The remaining notes are on the crystal's structure and ground state.", "The gap in r²SCAN is typically 20 to 30% too narrow, by our tests."], "caution": "Some of these results are doubtful; see the notes after them.", "structure": {"cell": {"a": 4.637, "c": 15.121}, "sites": [["Ca", "2a", 0, 0, 0], ["Ca", "2a", 0, 0, 0.3279], ["Ca", "4b", 0, 0.5, 0.1597], ["As", "2a", 0, 0, 0.5237], ["N", "2a", 0, 0, 0.1725], ["Se", "2a", 0, 0, 0.8047]], "relaxed_in": "r²SCAN", "starting_structure": "a calculated one from the Alexandria database", "slab": {"atoms": 56, "thickness_A": 18.5, "surface_cell": {"a": 4.64, "b": 15.12, "gamma": 90.0}}}, "values": {"surface_energy_J_per_m2": 0.8, "ionisation_energy_eV": 3.45, "electron_affinity_eV": 2.14, "ionisation_energy_hse06_eV": 3.73, "electron_affinity_hse06_eV": 1.93, "gap_at_face_eV": 1.11, "filled_surface_states_above_valence_top_eV": 0.2, "tensile_surface_stress_averaged_over_directions_N_per_m": 0.4, "outer_atoms_move_out_from_slab_middle_A": {"Ca": {"least": -0.45, "greatest": 0.1}, "N": -0.01, "As": -0.23, "Se": -0.24}}, "ground_state": {"method": "r²SCAN", "program": "dft", "energy_above_hull_meV_per_atom": 34, "magnetic_order": "none"}, "notes_on_the_results": {"notes": ["Those differ slightly, which adds to the error of any difference between the runs, and can by itself fail a check.", "The gap at the face isn't converged with thickness: a thinner slab's is at most 0.58 eV."]}, "run_times": {"this_property": ["The learned potential PET-OMat, first guess at the structure, which DFT may not use (7 atoms): 7 s on 4 vCPUs (Intel Xeon).", "The learned potential PET-OMat, screening and relaxations of candidate slabs, 5 runs (at most 128 atoms): from 24 s (1 face) to 2.7 min (14 faces) on 16 vCPUs, summing to 5.5 min.", "r²SCAN single point (21 atoms, 25 k-points, cell with vacuum): 48 s on 4 vCPUs (Intel Xeon).", "r²SCAN single point (21 atoms, 144 k-points, cell with vacuum): 40 s on 16 vCPUs (AMD EPYC).", "r²SCAN single point, 11 runs: from 8 s (7 atoms, 96 k-points) to 1.7 min (7 atoms, 1,260 k-points) on 4 vCPUs (Intel Xeon), summing to 6.0 min.", "r²SCAN single point, 20 runs: from 15 s (28 atoms, 12 k-points, cell with vacuum) to 7.6 min (84 atoms, 36 k-points, cell with vacuum) on 16 vCPUs, summing to 50 min.", "r²SCAN relaxation in a fixed cell, 10 runs (cell with vacuum): from 29 s (42 atoms, 6 k-points, 5 steps) to 5.8 min (84 atoms, 16 k-points, 5 steps) on 16 vCPUs, summing to 22 min.", "r²SCAN single point with band energies, 4 runs (cell with vacuum): from 52 s (42 atoms, 12 k-points, bands at 20 k-points) to 9.3 min (84 atoms, 36 k-points, bands at 14 k-points) on 16 vCPUs (AMD EPYC), summing to 20 min.", "r²SCAN single point with band energies, 2 runs (7 atoms, bands at 1 k-point): 6 s (75 k-points) and 7 s (147 k-points) on 4 vCPUs (Intel Xeon).", "HSE06 single point with band energies (7 atoms, 147 k-points, bands at 1 k-point): 36 s on 16 vCPUs (AMD EPYC).", "HSE06 single point, 4 runs (cell with vacuum): from 34 s (28 atoms, 4 k-points) to 5.3 min (56 atoms, 6 k-points) on 16 vCPUs (AMD EPYC), summing to 12 min.", "Together these used 30 vCPU-hours.", "These runs were for 7 cuts of its faces together."]}}